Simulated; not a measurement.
{"material": "amorphous SiO₂/largely crystalline HfO₂ with an oxide layer of 75% Ce and 25% Ga", "family": "dipole layers between amorphous silica and largely crystalline hafnia", "design": {"dopant": "Ce", "codopant": "Ga", "share": 25}, "added_cations_1e14_per_cm2": {"Ce": 5.44, "Ga": 1.81}, "method": "Learned potentials made this structure. NEP89 quenched the two films, and PET-MAD relaxed them, and then, with every mass set to 25 u, melted the middle of the stack at 5000 K, held it at 3200 K for 4.5 ps, cooled it to 1400 K in 9 ps and then to 100 K, and relaxed it. r²SCAN at 500 eV (PAW, Γ point, dipole correction) then relaxed it for up to 12 steps, towards 0.12 eV/Å. Atoms tagged 0 stayed where the potentials put them, and those tagged 2 moved as one body. The undoped stacks' and crystalline oxides' values were calculated beforehand in the DFT code, with the same PAW files. A threshold shift is the vacuum step of a blank, which is the same stack with a layer of HfO₂, less this stack's.", "check_against_measurements": "This method missed its check: for six elements, differences between mean shifts were 0.32 V off, where 0.25 was allowed and predicting no change gives 0.44. That supports a large change's direction, and not its size. The other quantities are unchecked. No measured shift was compared for Ce. No measured shift was compared for Ga.", "limits": "There is no silicon channel, gate metal or fixed charge, and the layer was put at the interface by hand. The potentials have no explicit long-range electrostatics. PET-MAD's energies favour large dipoles more than r²SCAN's do, so it probably exaggerates differences between layers. The slab's free faces can set its gap. The melt's height is fixed by an assumed volume for each oxide, which the added thickness mostly repeats.", "note": "This is one small glass. Its step scatters from glass to glass by 0.6 to 1.2 V, depending on the layer, so only the mean of many is a prediction. A state's shares are as the DFT code divides it among the atoms, and another division would give other shares.", "zero_of_the_shifts": "The blank only adds HfO₂ to HfO₂, which should shift nothing, yet its vacuum step lies 0.26 ± 0.05 V from that of the stack with no layer, for an unknown cause. So the zero of these shifts is unsure by about that much, and those from the blank were mostly more negative than the measured ones.", "threshold_shift_of_all_cells_V": {"mean": -0.463, "standard_error": 0.065, "cells": 123, "mean_from_the_stack_with_no_layer": -0.201}, "r2SCAN": {"vacuum_step_hafnia_less_silica_eV": -0.289, "slab_gap_eV": 1.293, "highest_filled_state_shares": {"Si": 0.0, "O": 0.94, "Hf": 0.05, "Ce": 0.0, "Ga": 0.0}, "lowest_empty_state_shares": {"Si": 0.0, "O": 0.03, "Hf": 0.0, "Ce": 0.97, "Ga": 0.0}, "threshold_shift_V": -0.872, "largest_force_left_eV_per_angstrom": 0.09, "dopants": {"Ce": {"effective_coordination_number": 4.68, "oxygen_bond_angstrom": 2.199, "share_of_its_oxygens_on_Si": 0.22, "share_of_its_oxygens_on_Hf": 0.7}, "Ga": {"effective_coordination_number": 4.26, "oxygen_bond_angstrom": 1.88, "share_of_its_oxygens_on_Si": 0.0, "share_of_its_oxygens_on_Hf": 0.89}}, "Si_O_Si_bridges": 45, "oxygens_on_one_Si": 6, "O_O_bonds": 0}, "structure_from_the_learned_potentials": {"cell_angstrom": [10.5, 10.5, 30.0], "elements": "Si Si O O Si O Si O Si Si O O O O O O Si O O Si O O Si O O O O O Si O O O O Si O O Si Si O O Si O Si Si O O Si Si O O O O O O Si O O O O O O O Si O O Si O Si Si O O Si O O O O O O Hf O Hf O O O Hf O O O O O O O Hf O O Hf O O O Hf O Hf Hf Hf Hf O Hf O Hf Hf O Hf O O O O O Hf O O Hf Hf O O Hf Hf O O O O O O O O O Hf Hf O O O Hf O Hf Hf O Ce Ce O O O O Ce Ce O O Ga O Ce Ce O O Ga O O O O O", "tags": "01010000111000011101111001001111111001100001110001010110001110011110111022211112211121111122122211112122122121122121211221212111121112221121111211111111111111111111111", "positions_angstrom": [[4.026, 0.804, 6.316], [7.862, 3.466, 12.077], [7.85, 9.579, 5.47], [7.294, 6.627, 10.392], [6.425, 9.243, 6.228], [7.815, 1.216, 8.684], [9.622, 6.257, 6.145], [5.628, 2.714, 8.963], [4.407, 7.828, 10.909], [2.354, 2.654, 10.783], [0.83, 6.014, 11.834], [0.784, 2.546, 5.625], [5.471, 4.987, 5.676], [0.204, 5.222, 5.445], [9.85, 6.064, 7.764], [5.062, 7.616, 9.424], [6.818, 1.939, 9.738], [2.146, 10.044, 9.878], [6.724, 6.075, 7.737], [6.183, 6.427, 9.21], [10.15, 4.618, 9.874], [3.607, 3.62, 10.46], [0.077, 4.592, 11.432], [9.876, 7.841, 5.798], [8.093, 5.905, 5.636], [4.736, 9.272, 11.533], [2.8, 4.302, 5.564], [1.184, 4.244, 7.638], [6.642, 6.215, 11.851], [6.122, 0.851, 10.704], [1.533, 6.306, 9.276], [2.01, 2.076, 9.308], [0.539, 4.394, 18.173], [4.626, 3.923, 9.251], [5.483, 5.122, 9.829], [3.598, 0.368, 7.85], [8.024, 10.09, 8.594], [1.329, 7.098, 10.674], [5.043, 6.67, 11.901], [4.524, 2.376, 6.16], [1.084, 0.961, 5.928], [5.212, 10.276, 5.844], [9.383, 9.387, 6.04], [9.658, 9.335, 11.104], [9.284, 4.231, 12.296], [2.488, 1.358, 11.714], [1.238, 4.073, 6.026], [2.177, 0.593, 8.638], [4.113, 4.438, 7.817], [6.603, 6.831, 16.605], [6.049, 7.687, 5.829], [2.828, 7.534, 11.04], [2.629, 0.649, 5.448], [8.39, 9.515, 10.084], [8.239, 9.594, 13.711], [6.734, 9.429, 7.83], [9.28, 9.691, 7.645], [1.032, 0.646, 7.516], [7.739, 2.979, 10.546], [1.24, 3.512, 11.566], [0.154, 8.173, 10.536], [10.432, 10.447, 5.347], [4.257, 4.004, 6.26], [6.946, 9.877, 12.783], [6.686, 4.618, 12.291], [1.648, 10.497, 11.419], [0.031, 0.212, 11.152], [0.467, 5.274, 8.658], [5.697, 0.022, 12.023], [9.313, 8.928, 12.642], [1.869, 9.581, 12.697], [6.55, 6.152, 6.143], [5.492, 9.812, 23.841], [7.958, 8.393, 22.499], [2.943, 9.936, 23.954], [8.643, 5.212, 16.886], [2.845, 7.594, 13.98], [0.252, 1.158, 21.944], [8.174, 0.542, 18.778], [10.466, 9.964, 23.997], [9.794, 1.389, 23.644], [1.709, 6.162, 20.226], [0.272, 8.29, 21.999], [7.575, 8.03, 18.53], [9.561, 4.727, 23.512], [7.945, 8.541, 14.922], [5.504, 8.259, 21.782], [7.864, 4.236, 19.565], [1.583, 5.567, 15.065], [0.059, 4.766, 21.792], [3.054, 6.593, 23.882], [7.982, 4.541, 22.328], [5.645, 1.656, 17.284], [0.558, 3.052, 23.791], [8.427, 6.419, 23.972], [6.714, 9.997, 22.271], [9.673, 6.05, 14.609], [4.432, 9.859, 20.078], [5.471, 4.676, 21.898], [8.313, 2.07, 15.291], [5.522, 1.337, 22.036], [9.891, 8.284, 18.51], [4.197, 8.276, 23.393], [1.887, 3.048, 22.265], [5.903, 8.43, 19.75], [2.71, 8.302, 21.978], [1.599, 9.999, 22.348], [4.587, 3.076, 16.285], [4.249, 1.089, 23.645], [9.851, 4.278, 19.834], [7.146, 10.053, 20.328], [9.619, 8.068, 23.549], [0.367, 6.479, 23.853], [3.088, 5.382, 17.562], [2.788, 4.841, 22.038], [7.774, 1.913, 17.271], [5.775, 1.78, 24.653], [2.347, 4.682, 19.2], [5.742, 4.859, 18.184], [8.645, 2.999, 24.353], [6.923, 6.368, 22.455], [5.854, 4.019, 19.98], [8.033, 0.909, 22.923], [3.854, 3.422, 19.944], [4.317, 4.976, 23.547], [3.962, 1.24, 20.054], [6.57, 6.451, 20.325], [9.421, 6.356, 19.294], [4.658, 7.909, 18.323], [3.473, 3.053, 23.716], [2.011, 0.301, 19.96], [1.364, 8.435, 18.648], [10.423, 7.411, 16.719], [5.546, 6.805, 23.829], [2.727, 1.184, 22.124], [1.681, 6.503, 22.284], [10.495, 4.831, 16.199], [4.899, 5.365, 14.908], [6.005, 4.332, 24.333], [6.277, 10.283, 17.926], [6.874, 8.841, 16.64], [8.782, 9.734, 17.313], [7.545, 5.981, 18.375], [6.834, 2.846, 23.414], [6.239, 1.257, 15.366], [3.139, 5.575, 13.574], [3.072, 9.278, 18.072], [3.809, 1.024, 18.052], [10.008, 3.081, 15.527], [5.954, 2.078, 19.36], [7.399, 6.975, 12.987], [5.358, 2.876, 14.155], [7.558, 5.937, 14.893], [1.254, 3.073, 20.283], [7.557, 2.308, 13.112], [0.384, 1.148, 19.984], [4.782, 0.826, 13.065], [3.56, 9.636, 14.334], [0.627, 7.778, 14.86], [9.425, 2.167, 19.511], [8.906, 0.366, 14.414], [4.577, 4.919, 16.695], [2.021, 9.351, 15.798], [7.176, 3.798, 15.094], [3.585, 3.592, 13.249], [4.983, 9.175, 15.727], [9.833, 10.072, 19.578]]}, "structure_after_r2SCAN": {"cell_angstrom": [10.5, 10.5, 30.0], "elements": "Si Si O O Si O Si O Si Si O O O O O O Si O O Si O O Si O O O O O Si O O O O Si O O Si Si O O Si O Si Si O O Si Si O O O O O O Si O O O O O O O Si O O Si O Si Si O O Si O O O O O O Hf O Hf O O O Hf O O O O O O O Hf O O Hf O O O Hf O Hf Hf Hf Hf O Hf O Hf Hf O Hf O O O O O Hf O O Hf Hf O O Hf Hf O O O O O O O O O Hf Hf O O O Hf O Hf Hf O Ce Ce O O O O Ce Ce O O Ga O Ce Ce O O Ga O O O O O", "tags": "01010000111000011101111001001111111001100001110001010110001110011110111022211112211121111122122211112122122121122121211221212111121112221121111211111111111111111111111", "positions_angstrom": [[4.026, 0.804, 6.316], [7.904, 3.53, 12.067], [7.85, 9.579, 5.47], [7.337, 6.629, 10.382], [6.425, 9.243, 6.228], [7.815, 1.216, 8.684], [9.622, 6.257, 6.145], [5.628, 2.714, 8.963], [4.472, 7.891, 10.942], [2.38, 2.652, 10.774], [0.936, 5.999, 11.816], [0.784, 2.546, 5.625], [5.471, 4.987, 5.676], [0.204, 5.222, 5.445], [9.85, 6.064, 7.764], [5.119, 7.665, 9.454], [6.846, 1.975, 9.74], [2.196, 10.043, 9.879], [6.724, 6.075, 7.737], [6.205, 6.443, 9.221], [10.19, 4.614, 9.889], [3.596, 3.659, 10.447], [0.141, 4.597, 11.442], [9.876, 7.841, 5.798], [8.093, 5.905, 5.636], [4.808, 9.331, 11.591], [2.8, 4.302, 5.564], [1.184, 4.244, 7.638], [6.73, 6.281, 11.876], [6.166, 0.903, 10.736], [1.548, 6.315, 9.257], [2.014, 2.077, 9.302], [0.726, 4.566, 18.241], [4.638, 3.939, 9.25], [5.476, 5.151, 9.827], [3.598, 0.368, 7.85], [8.024, 10.09, 8.594], [1.396, 7.104, 10.665], [5.133, 6.751, 11.935], [4.524, 2.376, 6.16], [1.084, 0.961, 5.928], [5.212, 10.276, 5.844], [9.383, 9.387, 6.04], [9.728, 9.372, 11.092], [9.327, 4.299, 12.304], [2.605, 1.359, 11.688], [1.238, 4.073, 6.026], [2.177, 0.593, 8.638], [4.113, 4.438, 7.817], [6.814, 7.027, 16.662], [6.049, 7.687, 5.829], [2.893, 7.569, 11.032], [2.629, 0.649, 5.448], [8.444, 9.536, 10.082], [8.366, 9.728, 13.723], [6.734, 9.429, 7.83], [9.28, 9.691, 7.645], [1.032, 0.646, 7.516], [7.766, 3.036, 10.531], [1.242, 3.453, 11.582], [0.213, 8.178, 10.563], [10.432, 10.447, 5.347], [4.257, 4.004, 6.26], [7.043, 9.966, 12.822], [6.728, 4.678, 12.282], [1.728, 10.509, 11.434], [0.117, 0.24, 11.126], [0.467, 5.274, 8.658], [5.781, 0.09, 12.069], [9.396, 9.025, 12.643], [1.94, 9.625, 12.734], [6.55, 6.152, 6.143], [5.687, 10.0, 23.928], [8.152, 8.58, 22.586], [3.137, 10.123, 24.041], [8.806, 5.364, 16.926], [2.976, 7.703, 14.032], [0.45, 1.356, 22.028], [8.384, 0.742, 18.879], [10.66, 10.151, 24.084], [9.988, 1.577, 23.731], [1.895, 6.324, 20.289], [0.461, 8.463, 22.085], [7.77, 8.22, 18.604], [9.755, 4.914, 23.598], [8.093, 8.695, 14.952], [5.693, 8.443, 21.861], [8.076, 4.437, 19.63], [1.745, 5.726, 15.18], [0.258, 4.958, 21.883], [3.248, 6.781, 23.969], [8.177, 4.728, 22.414], [5.872, 1.845, 17.396], [0.752, 3.24, 23.878], [8.621, 6.606, 24.059], [6.908, 10.185, 22.358], [9.865, 6.235, 14.666], [4.638, 10.06, 20.154], [5.674, 4.874, 21.987], [8.516, 2.215, 15.346], [5.716, 1.524, 22.122], [10.078, 8.48, 18.591], [4.392, 8.463, 23.48], [2.081, 3.236, 22.352], [6.101, 8.626, 19.828], [2.904, 8.49, 22.065], [1.793, 10.186, 22.435], [4.8, 3.234, 16.354], [4.443, 1.277, 23.732], [10.053, 4.504, 19.927], [7.353, 10.243, 20.412], [9.814, 8.256, 23.636], [0.561, 6.666, 23.94], [3.303, 5.525, 17.624], [2.982, 5.028, 22.125], [8.013, 2.084, 17.327], [5.969, 1.967, 24.74], [2.542, 4.85, 19.266], [5.974, 5.01, 18.223], [8.839, 3.186, 24.44], [7.118, 6.555, 22.542], [6.076, 4.24, 20.065], [8.227, 1.096, 23.01], [4.081, 3.625, 20.013], [4.511, 5.164, 23.634], [4.186, 1.45, 20.166], [6.745, 6.614, 20.383], [9.612, 6.545, 19.362], [4.861, 8.11, 18.399], [3.668, 3.241, 23.803], [2.226, 0.518, 20.021], [1.541, 8.666, 18.715], [10.577, 7.544, 16.819], [5.74, 6.993, 23.916], [2.922, 1.372, 22.211], [1.875, 6.69, 22.371], [10.665, 4.977, 16.284], [5.108, 5.502, 14.964], [6.2, 4.519, 24.42], [6.473, 10.467, 18.006], [7.067, 9.036, 16.702], [8.981, 9.915, 17.383], [7.746, 6.173, 18.428], [7.029, 3.034, 23.5], [6.44, 1.393, 15.462], [3.307, 5.661, 13.681], [3.273, 9.503, 18.178], [4.031, 1.236, 18.15], [10.217, 3.238, 15.551], [6.193, 2.276, 19.453], [7.52, 7.038, 12.989], [5.528, 2.964, 14.233], [7.735, 6.088, 14.948], [1.461, 3.255, 20.361], [7.619, 2.37, 13.106], [0.595, 1.363, 20.061], [4.897, 0.896, 13.14], [3.722, 9.717, 14.37], [0.802, 7.927, 14.95], [9.615, 2.366, 19.616], [9.056, 0.507, 14.399], [4.796, 5.079, 16.762], [2.206, 9.491, 15.865], [7.411, 3.919, 15.068], [3.712, 3.693, 13.354], [5.184, 9.372, 15.772], [10.034, 10.277, 19.671]]}, "run_times": ["melt and quench of 2 cells with the learned potential PET-MAD, 64 runs (167 atoms): 2,063 to 5,001 s each on 4 vCPUs (AMD EPYC, Intel Xeon).", "r²SCAN relaxation, 128 runs (167 atoms): 434 to 13,799 s each on 16 vCPUs (AMD EPYC, Intel Xeon).", "HSE06 single point, 4 runs (167 atoms): 563 to 1,136 s each on 16 vCPUs (AMD EPYC, Intel Xeon)."]}